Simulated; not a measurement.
{"formula": "La2MnGaO6", "space_group": "P2_1/c", "property": "phonon spectrum", "method": {"name": "harmonic phonons by finite displacements in r²SCAN+U", "program": "The DFT code for the forces and phonopy 4.13 for the interpolation, with our own scripts for the force constants and sums", "known_error": "In our tests of r²SCAN on magnetic insulators, mostly with a U, the highest optical frequency at Γ, without any longitudinal shift, was typically 1% from the measured one and at worst 35% (17 crystals), and the entropy, which lacks the spins' part, up to 22% too low (4)."}, "notes": ["The force constants are from frozen waves at 8 distinct wavevectors, on a superlattice that is at least 10 Å across.", "The LO–TO splitting is from Born charges and ε∞ found by perturbation theory with PBEsol+U, on the crystal as relaxed in PBEsol+U, with a U of 3.9 eV on Mn, so the longitudinal modes and the highest frequency are less sure than the rest.", "The sums over the modes are given whether or not the crystal survives to each temperature, and leave out anharmonicity, thermal expansion and the spins' part.", "An instability between the calculated wavevectors could be missed, as could a weak one to a uniform strain.", "The Debye temperature is that of a Debye spectrum with the same mean frequency, and can lie far from the usual one, which rests on the sound waves.", "The dispersion's lines are in the reciprocal axes of the conventional cell, and run from Γ up to the wave that doubles the primitive cell. A point with * is interpolated, which is least sure for the lowest branches, and can make a real mode imaginary. At ζ = 0 the longitudinal modes have their shift for that direction.", "Wavevectors q are in the reciprocal axes of the conventional cell.", "The remaining notes are on the crystal's structure and ground state.", "In our tests on oxides, the gap in r²SCAN with a U missed measured ones by 0.5 eV on average, and was about as often too wide as too narrow.", "r²SCAN+U can choose the wrong magnetic order, or give one to a crystal that really has none."], "structure": {"cell": {"a": 5.471, "b": 5.462, "c": 9.683, "beta": 123.35}, "sites": [["La", "4e", 0.2407, 0.0257, 0.7483], ["Mn", "2a", 0, 0, 0], ["Ga", "2d", 0.5, 0, 0.5], ["O", "4e", 0.1763, 0.2247, 0.4603], ["O", "4e", 0.2319, 0.717, 0.4582], ["O", "4e", 0.3406, 0.0111, 0.2659]], "relaxed_in": "r²SCAN+U (U = 1.7 eV on Mn)", "starting_structure": "a calculated one from the Materials Project"}, "values": {"has_imaginary_modes": false, "highest_frequency_cm-1": 697, "optical_frequencies_at_gamma_cm-1": [74, 82, 104, 117, 127, 128, 135, 136, 139, 152, 153, 153, 159, 160, 164, 170, 178, 208, 220, 236, 237, 237, 248, 260, 265, 278, 287, 297, 305, 307, 314, 316, 319, 349, 355, 358, 368, 378, 390, 391, 391, 401, 416, 418, 430, 435, 494, 498, 535, 548, 562, 565, 570, 585, 593, 673, 691], "frequencies_at_zone_boundary_cm-1": {"q = (0, 0, 1/2)": [59, 59, 67, 67, 106, 106, 110, 110, 128, 128, 130, 130, 144, 144, 163, 163, 171, 171, 193, 193, 209, 209, 239, 239, 246, 246, 263, 263, 274, 274, 301, 301, 312, 312, 331, 331, 355, 355, 369, 369, 391, 391, 398, 398, 408, 408, 471, 471, 478, 478, 493, 493, 564, 564, 587, 587, 598, 598, 684, 684], "q = (1/2, 0, 0)": [75, 86, 86, 90, 92, 96, 105, 107, 112, 114, 124, 124, 170, 171, 172, 186, 190, 192, 195, 206, 216, 220, 226, 230, 231, 233, 234, 255, 266, 268, 273, 304, 317, 322, 323, 326, 337, 344, 358, 370, 372, 397, 398, 399, 454, 454, 482, 487, 488, 500, 510, 517, 518, 519, 528, 544, 657, 662, 686, 697], "q = (1/2, 1/2, 1/2)": [75, 75, 81, 81, 92, 92, 101, 101, 113, 113, 134, 134, 171, 171, 178, 178, 195, 195, 204, 204, 232, 232, 251, 251, 262, 262, 264, 264, 283, 283, 293, 293, 329, 329, 330, 330, 340, 340, 360, 360, 380, 380, 407, 407, 417, 417, 470, 470, 488, 488, 538, 538, 568, 568, 595, 595, 624, 624, 648, 648], "q = (1/2, 0, 1/2)": [78, 78, 84, 84, 93, 93, 108, 108, 115, 115, 132, 132, 167, 167, 176, 176, 186, 186, 202, 202, 209, 209, 221, 221, 248, 248, 260, 260, 265, 265, 290, 290, 309, 309, 328, 328, 341, 341, 366, 366, 382, 382, 405, 405, 448, 448, 482, 482, 493, 493, 513, 513, 525, 525, 543, 543, 656, 656, 692, 692], "q = (0, 1/2, 1/2)": [78, 78, 85, 85, 100, 100, 101, 101, 122, 122, 126, 126, 180, 180, 180, 180, 198, 198, 200, 200, 217, 217, 242, 242, 244, 244, 272, 272, 279, 279, 300, 300, 318, 318, 337, 337, 349, 349, 373, 373, 380, 380, 392, 392, 447, 447, 474, 474, 491, 491, 511, 511, 515, 515, 536, 536, 653, 653, 686, 686], "q = (1/2, 1/2, 0)": [80, 80, 84, 84, 94, 94, 98, 98, 120, 120, 132, 132, 176, 176, 191, 191, 199, 199, 210, 210, 222, 222, 231, 231, 255, 255, 269, 269, 278, 278, 301, 301, 320, 320, 334, 334, 339, 339, 349, 349, 383, 383, 397, 397, 442, 442, 471, 471, 490, 490, 516, 516, 568, 568, 592, 592, 638, 638, 646, 646], "q = (0, 1/2, 0)": [84, 84, 87, 87, 101, 101, 109, 109, 116, 116, 131, 131, 166, 166, 191, 191, 193, 193, 203, 203, 209, 209, 243, 243, 253, 253, 279, 279, 284, 284, 296, 296, 311, 311, 331, 331, 347, 347, 363, 363, 392, 392, 403, 403, 441, 441, 460, 460, 500, 500, 510, 510, 521, 521, 542, 542, 648, 648, 686, 686]}, "dispersion_cm-1": {"(ζ, 0, 0)": {"ζ = 0": [0, 0, 0, 74, 82, 104, 117, 127, 128, 135, 136, 139, 152, 153, 153, 159, 164, 169, 178, 184, 208, 220, 236, 237, 237, 255, 260, 265, 287, 292, 303, 305, 313, 314, 316, 349, 353, 355, 358, 377, 390, 391, 391, 401, 416, 418, 430, 435, 494, 498, 500, 535, 551, 564, 565, 570, 585, 637, 673, 691], "ζ = 1/4*": [52, 56, 83, 86, 92, 94, 112, 115, 117, 127, 132, 134, 158, 162, 163, 169, 175, 179, 184, 197, 210, 215, 224, 225, 249, 253, 262, 262, 268, 272, 285, 303, 308, 320, 333, 334, 339, 348, 359, 371, 379, 391, 392, 421, 433, 434, 439, 474, 483, 500, 509, 516, 543, 544, 547, 548, 638, 647, 683, 691], "ζ = 1/2": [75, 86, 86, 90, 92, 96, 105, 107, 112, 114, 124, 124, 170, 171, 172, 186, 190, 192, 195, 206, 216, 220, 226, 230, 231, 233, 234, 255, 266, 268, 273, 304, 317, 322, 323, 326, 337, 344, 358, 370, 372, 397, 398, 399, 454, 454, 482, 487, 488, 500, 510, 517, 518, 519, 528, 544, 657, 662, 686, 697]}, "(0, ζ, 0)": {"ζ = 0": [0, 0, 0, 74, 82, 104, 117, 127, 130, 135, 136, 139, 153, 153, 159, 160, 164, 170, 178, 180, 208, 221, 236, 237, 248, 249, 264, 278, 287, 297, 304, 307, 314, 316, 319, 325, 349, 358, 368, 378, 385, 390, 391, 401, 416, 418, 430, 435, 447, 498, 499, 535, 548, 562, 570, 585, 593, 649, 673, 691], "ζ = 1/4*": [50, 52, 69, 86, 98, 108, 112, 117, 123, 123, 129, 138, 156, 169, 170, 176, 176, 182, 189, 197, 200, 214, 237, 249, 250, 256, 271, 276, 285, 296, 301, 301, 306, 315, 329, 331, 342, 348, 360, 377, 377, 394, 404, 425, 426, 427, 441, 443, 465, 484, 498, 522, 536, 546, 563, 573, 620, 651, 677, 691], "ζ = 1/2": [84, 84, 87, 87, 101, 101, 109, 109, 116, 116, 131, 131, 166, 166, 191, 191, 193, 193, 203, 203, 209, 209, 243, 243, 253, 253, 279, 279, 284, 284, 296, 296, 311, 311, 331, 331, 347, 347, 363, 363, 392, 392, 403, 403, 441, 441, 460, 460, 500, 500, 510, 510, 521, 521, 542, 542, 648, 648, 686, 686]}, "(0, 0, ζ)": {"ζ = 0": [0, 0, 0, 74, 82, 104, 117, 127, 128, 135, 136, 139, 152, 153, 154, 159, 164, 165, 178, 200, 208, 220, 236, 237, 243, 249, 260, 265, 285, 287, 299, 305, 314, 316, 318, 349, 352, 355, 358, 372, 390, 391, 391, 401, 414, 418, 430, 435, 478, 494, 498, 535, 562, 565, 570, 585, 590, 601, 673, 691], "ζ = 1/4*": [35, 36, 59, 71, 84, 100, 119, 124, 126, 131, 133, 137, 147, 151, 159, 163, 165, 169, 177, 203, 211, 220, 224, 240, 248, 249, 263, 266, 272, 286, 296, 305, 314, 315, 325, 339, 353, 356, 365, 371, 390, 392, 396, 401, 403, 416, 444, 451, 483, 490, 494, 514, 563, 565, 582, 589, 589, 601, 677, 690], "ζ = 1/2": [59, 59, 67, 67, 106, 106, 110, 110, 128, 128, 130, 130, 144, 144, 163, 163, 171, 171, 193, 193, 209, 209, 239, 239, 246, 246, 263, 263, 274, 274, 301, 301, 312, 312, 331, 331, 355, 355, 369, 369, 391, 391, 398, 398, 408, 408, 471, 471, 478, 478, 493, 493, 564, 564, 587, 587, 598, 598, 684, 684]}}, "density_of_states": {"bin_width_cm-1": 40, "percent_of_modes": [0, 3, 12, 6, 11, 8, 9, 8, 8, 7, 4, 5, 5, 5, 3, 1, 3, 2]}, "mean_frequency_cm-1": 311, "mean_frequency_by_element_cm-1": {"La": 130, "Mn": 291, "Ga": 234, "O": 388}, "debye_temperature_of_the_mean_frequency_K": 597, "widest_gap_cm-1": 0, "zero_point_energy_meV_per_atom": 57.9, "vibrational_free_energy_meV_per_atom": {"50 K": 58, "100 K": 56, "200 K": 46, "298 K": 27, "600 K": -67, "1000 K": -249}, "vibrational_entropy_J_per_K_mol_atoms": {"50 K": 1.4, "100 K": 5.5, "200 K": 14.3, "298 K": 21.7, "600 K": 37.2, "1000 K": 49.5}, "isochoric_heat_capacity_J_per_K_mol_atoms": {"50 K": 3.3, "100 K": 8.9, "200 K": 16.6, "298 K": 20.2, "600 K": 23.5, "1000 K": 24.4}, "isochoric_specific_heat_at_298_K_J_per_g_K": 0.405, "mean_on_site_force_constant_N_per_m": {"La": 180, "Mn": 326, "Ga": 265, "O": 164}, "rms_displacement_along_one_axis_at_298_K_Å": {"La": 0.072, "Mn": 0.06, "Ga": 0.061, "O": 0.084}, "rms_displacement_along_one_axis_at_0_K_Å": {"La": 0.034, "Mn": 0.036, "Ga": 0.035, "O": 0.058}, "rms_displacement_by_axis_at_298_K_Å": {"La": {"a": 0.069, "b": 0.073, "c": 0.071}, "Mn": {"a": 0.057, "b": 0.055, "c": 0.062}, "Ga": {"a": 0.062, "b": 0.063, "c": 0.058}, "O": {"a": 0.081, "b": 0.086, "c": 0.084}}}, "ground_state": {"method": "r²SCAN+U", "program": "dft", "energy_above_hull_meV_per_atom": 15, "magnetic_order": "ferromagnetic"}, "notes_on_the_results": {"notes": ["The optical frequencies at Γ are without the shift of the longitudinal modes, which takes none above the highest.", "The zone's boundary is listed only where a wave doubles the cell. The softest mode there has 73% of its kinetic energy on La and 15% on O, and moves the atoms mostly along b. La moves furthest.", "The spectrum has no gap wider than 6 cm⁻¹.", "The forces are those of its calculated ferromagnetic order at 0 K.", "The remaining notes are on the crystal's structure and ground state.", "The gap depends on the magnetic order: on the k-points of the final runs in r²SCAN+U, an order with opposed spins at +1.0 meV per Mn has a gap about 0.4 eV wider than the given order's."]}, "run_times": {"this_property": ["r²SCAN+U single point, 145 runs (spin-polarised): from 25 s (20 atoms, 128 k-points) to 2.4 min (40 atoms, 64 k-points) on 16 vCPUs, summing to 3.1 h.", "PBEsol+U single point, 4 runs (20 atoms, spin-polarised): from 12 s (24 k-points, light settings) to 17 s (36 k-points) on 4 vCPUs (AMD EPYC), summing to 57 s.", "PBEsol+U single point (20 atoms, 150 k-points, spin-polarised): 16 s on 16 vCPUs (AMD EPYC).", "PBEsol+U search for the lowest filling of the orbitals, 2 runs (20 atoms, 12 k-points, spin-polarised, light settings): 11 to 12 s each on 4 vCPUs (AMD EPYC).", "PBEsol+U relaxation (20 atoms, 36 k-points, spin-polarised, 7 steps): 15 s on 16 vCPUs (AMD EPYC).", "PBEsol+U single point with band energies, 3 runs (20 atoms, 150 k-points, spin-polarised): from 15 s (bands at 9 k-points) to 29 s (bands at 181 k-points) on 16 vCPUs (AMD EPYC), summing to 66 s.", "PBEsol+U DFPT permittivity and Born charges with their ground state (20 atoms, 96 k-points, further k-points of its own for the field's response, spin-polarised): 68 s on 16 vCPUs (AMD EPYC).", "phonopy, phonon spectrum and thermal properties from given force constants (20 atoms): 14 s on 4 vCPUs (Intel Xeon).", "phonopy, phonon density of states from given force constants (20 atoms): 5 s on 4 vCPUs (Intel Xeon).", "phonopy, phonon dispersion from given force constants (20 atoms): 1 s on 4 vCPUs (Intel Xeon).", "Together these used 50 vCPU-hours."]}}